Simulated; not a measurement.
{"formula": "Y4ScZn5", "space_group": "P4/mmm", "property": "plasma frequency and Fermi velocity", "method": {"name": "r²SCAN", "program": "The DFT code and BoltzTraP2 26.3.1", "known_error": "In our tests on 28 metals, its plasma frequencies missed the measured ones by 13% in the median and were mostly too high, most of all in the magnets Fe and FeSn, at 1.7 and 2.6 times the measured."}, "notes": ["BoltzTraP2 interpolated the bands from 1600 irreducible k-points. The sums over the Fermi surface are at 300 K, without spin–orbit coupling. The plasma frequency is Drude's, unscreened. All electrons are taken to have one mean free path λ, which isn't calculated. Correlations that make electrons heavier are left out."], "values": {"plasma_frequency_eV": 3.76, "rms_fermi_velocity_1e5_m_per_s": 3.66, "resistivity_times_mean_free_path_1e-16_ohm_m2": 14.0, "lowest_plasma_frequency_eV": 2.94, "highest_plasma_frequency_eV": 4.11, "resistivity_times_mean_free_path_along_best_axis_1e-16_ohm_m2": 12.1, "resistivity_times_mean_free_path_along_worst_axis_1e-16_ohm_m2": 20.5}, "structure": {"cell": {"a": 3.515, "c": 17.633}, "sites": [["Y", "2g", 0, 0, 0.1927], ["Y", "2g", 0, 0, 0.3976], ["Sc", "1a", 0, 0, 0], ["Zn", "1d", 0.5, 0.5, 0.5], ["Zn", "2h", 0.5, 0.5, 0.0852], ["Zn", "2h", 0.5, 0.5, 0.2957]], "relaxed_in": "r²SCAN", "starting_structure": "a calculated one from the Alexandria database"}, "ground_state": {"method": "r²SCAN", "program": "dft", "energy_above_hull_meV_per_atom": 6, "magnetic_order": "none"}, "notes_on_the_results": {"notes": ["The plasma frequency is 4.11 eV in the ab plane and 2.94 along c, with a root mean square of 3.76. On their own k-mesh, these sums have 0.88 states per eV and atom at the Fermi level.", "The resistivity times λ is 12.1 × 10⁻¹⁶ Ω m² in the ab plane and 20.5 along c, with a harmonic mean of 14.0."]}, "run_times": {"this_property": ["r²SCAN single point with band energies (10 atoms, 256 k-points, bands at 56 k-points): 16 s on 4 vCPUs (AMD EPYC).", "r²SCAN single point with band energies, 8 runs (10 atoms, 256 k-points): from 10 s (bands at 264 k-points) to 24 s (bands at 1,600 k-points) on 16 vCPUs (AMD EPYC), summing to 2.0 min.", "BoltzTraP2, band interpolation and Boltzmann transport, 5 runs (10 atoms): from 6 s (9 bands, 56 irreducible k-points) to 26 s (10 bands, 1,600 irreducible k-points) on 4 vCPUs (AMD EPYC), summing to 55 s.", "Together these used 37 vCPU-minutes."]}}